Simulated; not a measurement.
{"formula": "AgPH2Se2", "space_group": "C2/m", "property": "relaxed structure and formation energy", "method": {"name": "r²SCAN+rVV10", "program": "dft", "known_error": "On layered crystals in our tests, it missed measured formation enthalpies by 0.08 eV per atom and volumes by 1.9% on average. Its competing phases and elements may have used any of our builds. Put on one zero, their energies agreed within 0.13 meV per atom in nine of ten, but about one magnetic run in fifty ended in another state."}, "notes": ["The hull is built from a list of measured and predicted phases of these elements, in the same method. Most of those were relaxed by a learned potential and then loosely by DFT, which in a few left the potential's cell as it was.", "In our tests the cohesive energies of 22 transition metals missed by 0.4 eV per atom on average, and a compound carries its elements' errors in proportion.", "The formation energy leaves out zero-point energy, which matters with so much hydrogen.", "A label such as Se1 counts that element's sites, in the structure's order.", "Our list of phases has no other structure of this formula, so none was compared.", "r²SCAN+rVV10 puts Cu's and Ag's filled d levels too high, so such a compound's gap is typically 0.6 to 1.1 eV too narrow, and can close."], "values": {"formation_energy_eV_per_atom": -0.101, "energy_above_hull_meV_per_atom": 0, "cohesive_energy_eV_per_atom": 2.9, "band_gap_eV": 1.51, "gap_is_direct": false, "least_direct_gap_eV": 1.54, "density_g_per_cm3": 4.46, "volume_Å3_per_atom": 18.56, "magnetic_order": "none", "dimensions_of_bonding": 2, "is_polar": false, "nearest_neighbours_Å": {"P–H": 1.41, "P–Se": 2.18, "Ag–Se": 2.69}, "neighbours": {"Ag": "4 Se (2 at 2.69 and 2 at 2.72 Å) and 1 Ag at 3.34 Å [AgSe₄, with angles of 93, 103, 105 and 126°]", "P": "2 H at 1.41 Å (104° apart) and 2 Se at 2.18 Å (Se–P–Se 118°)", "H": "1 P at 1.41 Å", "Se1": "1 P at 2.18 Å and 2 Ag at 2.69 Å", "Se2": "1 P at 2.18 Å and 2 Ag at 2.72 Å"}, "lowest_mixture_of_other_formulas": [{"formula": "Ag2PSe3", "space_group": "P2_12_12_1", "share_of_atoms": 0.5, "formation_energy_eV_per_atom": -0.162, "structure_is_from": "the Materials Project"}, {"formula": "H2", "space_group": "I4/mmm", "share_of_atoms": 0.333, "formation_energy_eV_per_atom": -0.004, "structure_is_from": "the Materials Project"}, {"formula": "PSe", "space_group": "P2_1/c", "share_of_atoms": 0.167, "formation_energy_eV_per_atom": -0.082, "structure_is_from": "the Materials Project"}], "energy_above_that_mixture_meV_per_atom": -5}, "structure": {"cell": {"a": 10.591, "b": 7.103, "c": 6.458, "beta": 113.51}, "sites": [["Ag", "4g", 0, 0.2349, 0], ["P", "4i", 0.202, 0, 0.7143], ["H", "8j", 0.1248, 0.1564, 0.5941], ["Se", "4i", 0.2105, 0, 0.0579], ["Se", "4i", 0.3959, 0, 0.6701]], "relaxed_in": "r²SCAN+rVV10", "before_relaxation": {"source": "a calculated one, made by putting other elements into a structure from the Materials Project or the Crystallography Open Database and relaxing it with the learned potential PET-OMat", "space_group": "C2/m", "cell": {"a": 10.907, "b": 7.252, "c": 6.932, "beta": 105.21}, "sites": [["Ag", "4g", 0, 0.2481, 0], ["P", "4i", 0.2244, 0, 0.7408], ["H", "8j", 0.159, 0.1528, 0.632], ["Se", "4i", 0.1913, 0, 0.0402], ["Se", "4i", 0.4178, 0, 0.6994]]}}, "notes_on_the_results": {"notes": ["DFT reaches this structure both by itself and after a learned potential has taken the relaxation's first steps. No distortion of lower symmetry was looked for, except any that an order of spins or orbitals brings, so the crystal may be unstable against one.", "Through its 4 Se, Ag shares edges with 2 Ag, and corners with 4 P. Through its 2 H and 2 Se, P shares corners with 4 Ag.", "The strongest bonds, judged by their lengths, form layers, and the shortest contact between those is H–H at 2.43 Å. Between atoms other than H it is Se–Se at 3.65 Å.", "The formation energy is relative to fcc Ag, black P (measured enthalpies usually start from red P or else from white P, which lies higher), H₂ molecules and trigonal Se.", "No moments survive from a start with parallel spins.", "The band gap is indirect, from a point near k = (0.84, 0, −0.51) to a point near k = (1.05, 0, −0.39). At their nearest, the two edges' k-points lie 0.10 Å⁻¹ apart. The least direct gap lies at a point near k = (1.03, 0, −0.42). Here k is in the reciprocal axes of the conventional cell."]}, "run_times": {"relaxation_and_ground_state": ["r²SCAN+rVV10 single point, 2 runs (12 atoms, 48 k-points, spin-polarised): 15 to 17 s each on 4 vCPUs (Intel Xeon).", "r²SCAN+rVV10 relaxation, 3 runs (12 atoms): from 6 s (48 k-points, 2 steps) to 14 s (48 k-points, 10 steps) on 16 vCPUs (AMD EPYC), summing to 26 s.", "r²SCAN+rVV10 relaxation, 2 runs (12 atoms, 24 k-points): 14 s (9 steps) and 14 s (6 steps) on 4 vCPUs (AMD EPYC).", "r²SCAN+rVV10 single point with band energies, 2 runs (12 atoms, 48 k-points): 5 s (bands at 60 k-points) and 9 s (bands at 98 k-points) on 16 vCPUs.", "r²SCAN+rVV10 single point with band energies (12 atoms, 48 k-points, bands at 29 k-points): 10 s on 4 vCPUs (AMD EPYC).", "Together these used 15 vCPU-minutes."]}}